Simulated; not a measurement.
{"formula": "CuInTe2", "space_group": "P-4m2", "property": "large polarons", "method": {"name": "r²SCAN+rVV10, by Fröhlich's model and Feynman's solution of it, from the band masses, the Born charges and the vibrations at Γ, with the response to a field in r²SCAN", "program": "dft", "known_error": "In our tests on six simple semiconductors and halides, the electrons' coupling lay within 20% of the value that follows from measurements in five (listed by Devreese, arXiv:cond-mat/0004497) and was half of it in CuCl (whose measured phonon we took from memory), and holes, edges of d or f bands and compounds of Pb, Bi or Po weren't tested."}, "notes": ["Spin–orbit coupling is left out. Where an edge is made of the levels of In or Te, other than s levels, it can change that carrier's mass severalfold, and the other values change with the mass.", "Masses are in electron masses, at the polar phonons' energy from each band edge, and α is the Fröhlich coupling. The model leaves out short-range forces, which can trap a carrier whatever its α.", "The remaining notes are on the crystal's structure and ground state.", "The ground state's two gaps alone don't show whether spin–orbit coupling has inverted the bands.", "r²SCAN+rVV10 puts Cu's and Ag's filled d levels too high, so such a compound's gap is typically 0.6 to 1.1 eV too narrow, and can close.", "With spin–orbit coupling a gap in r²SCAN+rVV10 is usually too narrow, unless the bands are inverted, so it needn't be nearer the real one than the gap without."], "caution": "Some of these results are doubtful; see the notes after them.", "structure": {"cell": {"a": 4.39, "c": 6.194}, "sites": [["Cu", "1a", 0, 0, 0], ["In", "1c", 0.5, 0.5, 0.5], ["Te", "2g", 0, 0.5, 0.217]], "relaxed_in": "r²SCAN+rVV10", "starting_structure": "a calculated one from the Materials Project"}, "values": {"electron_frohlich_coupling": null, "electron_polaron_binding_meV": null, "electron_polaron_mass_m_e": null, "hole_frohlich_coupling": 0.229, "hole_polaron_binding_meV": 4.6, "hole_polaron_mass_m_e": 0.63, "mean_longitudinal_polar_phonon_meV": 20}, "ground_state": {"method": "r²SCAN+rVV10", "program": "dft", "energy_above_hull_meV_per_atom": 0, "magnetic_order": "none"}, "notes_on_the_results": {"notes": ["ε∞ is 11.84 and ε₀ is 14.1, and 1/ε∞ − 1/ε₀, as a mean over directions, is 0.0135. The longitudinal polar modes that screen most lie at about 22 meV.", "Electrons, at Γ: the conductivity mass is 0.053, and α uses ⟨√m⟩² = 0.050. Summed over the polar modes, α is 0.08, and with a mean phonon of 20 meV the length √(ħ/2mω) is 61.9 Å. The polaron is bound by 1.6 meV, and its mass is 0.054. None of these numbers for the electrons counts as a value, since in r²SCAN+rVV10 another valley at R, or a flat stretch of the band, lies within 0.05 eV of their edge, and the model leaves that out.", "Holes, at Γ: the conductivity mass is 0.60, and α uses ⟨√m⟩² = 0.41, over 3 bands. Summed over the polar modes, α is 0.23, and with a mean phonon of 20 meV the length √(ħ/2mω) is 21.6 Å. The polaron is bound by 4.6 meV, and its mass is 0.63. By direction and band, the masses run from about 0.050 to 1.8 or more, so one mass stands for them only roughly.", "Each band within 0.12 eV of an edge is calculated out to 0.4 Å⁻¹ from it, and interpolated smoothly between the calculated directions. The conductivity mass is from the carriers' mean squared speed in those bands, by Boltzmann's weights. Their kT is set to two fifths of the phonons' energy, so that a parabolic band's current would be carried at that energy.", "For the coupling and the range of masses, a band is taken as a parabola in each direction, which understates α and the polaron's mass where it flattens further out. Where it doesn't reach the phonons' energy, the parabola is fitted where it comes nearest to that, and is rough. In the coupling, a split-off band counts by its Boltzmann factor at 300 K, or is left out if it's over 0.04 eV away and flat in some direction. A polaron's mass is the conductivity mass times the factor that Feynman's whole solution gives for the ellipsoid that best fits its band.", "With so narrow a calculated gap, ε∞ and a light band's mass can be far off, and the polarons' values with them.", "Spin–orbit coupling may invert the bands, and these values, which leave it out, could then be far off."]}, "run_times": {"this_property": ["r²SCAN+rVV10 finite-difference Γ-point phonons with their ground state (4 atoms, 288 k-points): 33 s on 16 vCPUs (AMD EPYC).", "r²SCAN DFPT permittivity and Born charges with their ground state (4 atoms, 288 k-points, 3,072-point k-mesh for the density and further k-points of its own for the field's response): 97 s on 4 vCPUs (AMD EPYC).", "r²SCAN+rVV10 single point with band energies, 4 runs (4 atoms, 245 k-points): from 7 s (bands at 4 k-points) to 11 s (bands at 49 k-points) on 4 vCPUs (AMD EPYC), summing to 32 s.", "Together these used 17 vCPU-minutes."]}}